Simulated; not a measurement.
{"formula": "ZnPdF5", "space_group": "C2/c", "property": "band gap and magnetic moments under pressure", "method": {"name": "r²SCAN, from cells of slightly less and more volume with the shape and atoms relaxed, at 0 K", "program": "dft", "known_error": "In our tests of r²SCAN on nine mostly stiff crystals without moments, the gap's dE/d ln V was on average 1.0 eV from the measured one and its dE/dP 7 meV per GPa, though a soft crystal's error per GPa can be many times that, and those tests say nothing of a magnet's slopes."}, "notes": ["The remaining notes are on the crystal's structure and ground state.", "r²SCAN can choose the wrong magnetic order, or give one to a crystal that really has none."], "caution": "Some of these results are doubtful; see the notes after them.", "structure": {"cell": {"a": 8.076, "b": 6.498, "c": 8.083, "beta": 115.07}, "sites": [["Zn", "4e", 0, 0.1062, 0.25], ["Pd", "4c", 0.25, 0.25, 0], ["F", "4e", 0, 0.7865, 0.25], ["F", "8f", 0.1148, 0.2985, 0.1477], ["F", "8f", 0.1994, 0.0442, 0.4941]], "relaxed_in": "r²SCAN", "starting_structure": "a calculated one from the Alexandria database"}, "values": {"gap_slope_with_pressure_meV_per_GPa": 34.3, "gap_slope_with_log_volume_eV": -0.72, "least_direct_gap_slope_with_log_volume_eV": -0.31, "log_moment_slope_with_log_volume": 0.3, "hydrostatic_bulk_modulus_GPa": 21.0}, "ground_state": {"method": "r²SCAN", "program": "dft", "energy_above_hull_meV_per_atom": 70, "band_gap_eV": 1.23, "magnetic_order": "antiferromagnetic"}, "notes_on_the_results": {"notes": ["With 2% less and more volume (steps of 0.02 in ln V), and the shape and atoms relaxed, in the same magnetic order, the pressure changes by +0.45 and −0.39 GPa, which is a bulk modulus of 21.0 GPa. Each 1% of volume changes a by 0.23%, b by 0.69% and c by 0.15%, and the angles too.", "The r²SCAN gap changes by +15 meV when squeezed and by −14 meV when stretched, so dE/d ln V is −0.72 eV and dE/dP is 34.3 meV per GPa.", "The least direct gap changes by +5 meV when squeezed and by −7 meV when stretched, so its dE/d ln V is −0.31 eV and its dE/dP is 14.6 meV per GPa.", "The integral of the spin density's size, which is 0.10 μB per atom, changes by −0.60% when squeezed and by +0.59% when stretched, so d ln m/d ln V is 0.30.", "A small strain leads to a lower energy, so the structure may be unstable, and these results are for it with its symmetry kept.", "A slope of under 1 eV in the volume is within the method's error, so even its sign is unsure.", "The remaining notes are on the crystal's structure and ground state.", "Another structure of this formula, one built by analogy with a form of ZnNiF₅, in space group P-1, lies 10 meV per atom below the crystal.", "Without a U, the gap in r²SCAN of a compound with moments on an open d shell can be several times too narrow."]}, "run_times": {"this_property": ["r²SCAN relaxation in a fixed cell, 7 runs (14 atoms, 192 k-points, spin-polarised): from 23 s (2 steps) to 45 s (5 steps) on 16 vCPUs (AMD EPYC), summing to 3.9 min.", "r²SCAN single point with band energies, 3 runs (14 atoms, 192 k-points, bands at 89 k-points, spin-polarised): 20 to 23 s each on 16 vCPUs (AMD EPYC), summing to 63 s.", "Together these used 79 vCPU-minutes."]}}